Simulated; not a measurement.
{"formula": "Ti2NiPtAl2", "space_group": "P-6m2", "property": "magnetic ground state among collinear orders", "method": {"name": "r²SCAN", "program": "dft", "known_error": "On metals with no moment on V to Ni or in an f shell in our tests, it told rightly whether a magnet has a net moment or is an antiferromagnet in 4 of 7, gave moments to 7 of 18 that have no magnetic order, and made weak magnets' moments several times too large. Its competing phases and elements may have used any of our builds. Put on one zero, their energies agreed within 0.13 meV per atom in nine of ten, but about one magnetic run in fifty ended in another state."}, "notes": ["The moments are spins alone, and a site's is that within a sphere whose radius is about 0.4 of its atom's shortest bond.", "The values with spin–orbit coupling rest on a further run, with no atom moved and the spins started along c. All the others leave it out.", "r²SCAN can give a metal moments that are too large, or that the real one lacks, and can choose the wrong order."], "caution": "Some of these results are doubtful; see the notes after them.", "structure": {"cell": {"a": 4.321, "c": 5.436}, "sites": [["Ti", "2g", 0, 0, 0.2395], ["Ni", "1c", "1/3", "2/3", 0], ["Pt", "1f", "2/3", "1/3", 0.5], ["Al", "1d", "1/3", "2/3", 0.5], ["Al", "1e", "2/3", "1/3", 0]], "relaxed_in": "r²SCAN", "starting_structure": "a calculated one from the Open Quantum Materials Database"}, "values": {"magnetic_order": "antiferromagnetic", "kind_of_order_is_decided_in_this_method": true, "net_moment_μB_per_formula_unit": 0.0, "site_moments_μB": {"Ti": [0.42, -0.42], "Ni": [0.08, -0.08]}, "with_spin_orbit": {"sizes_of_spin_moments_μB": {"Ti": 0.42}}, "without_it_on_the_same_k_points": {"sizes_of_spin_moments_μB": {"Ti": 0.42}}, "list_of_orders": [{"order": "spins opposed in none of the Ti–Ti pairs at 2.64 Å, all at 2.86 Å, 2/3 at 4.31 Å and 2/3 at 7.46 Å", "energy_meV_per_magnetic_atom": -4.7}, {"order": "the ground state's order (spins opposed in none of the Ti–Ti pairs at 2.64 Å, all at 2.86 Å, 2/3 at 4.31 Å and 1/3 at 7.46 Å)", "energy_meV_per_magnetic_atom": -4.6}, {"order": "spins opposed in none of the Ti–Ti pairs at 2.64 Å, all at 2.86 Å, 1/3 at 4.31 Å and 2/3 at 7.46 Å", "energy_meV_per_magnetic_atom": -3.6}, {"order": "spins opposed in none of the Ti–Ti pairs at 2.64 Å, all at 2.86 Å, none at 4.31 Å and none at 7.46 Å", "energy_meV_per_magnetic_atom": -3.0}, {"order": "parallel spins", "energy_meV_per_magnetic_atom": 0}, {"order": "spins opposed in all of the Ti–Ti pairs at 2.64 Å, none at 2.86 Å, none at 4.31 Å and none at 7.46 Å", "energy_meV_per_magnetic_atom": 21}]}, "ground_state": {"method": "r²SCAN", "program": "dft", "energy_above_hull_meV_per_atom": 52}, "notes_on_the_results": {"notes": ["By their coarse meshes of k-points, the list's energies can be several meV off.", "Spins are parallel out to 2.60 Å, and opposed in all of the Ti–Ti pairs at 2.83 Å.", "This is the lowest state found from 12 collinear starts. The list's distances and energies, per Ti, are from rougher runs with fewer k-points, on the structure relaxed from parallel spins. With the two compared states relaxed and with the full k-points, this state lies 6.6 meV per Ti below parallel spins. The order that is lowest in the list has no final run to set against this one, so the pattern of the opposed spins is in doubt. The list leaves out further states, from +5.4 up."]}}